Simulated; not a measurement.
{"material": "amorphous Al₆₁P₁₇B₁₄Si₈ oxide", "nominal_atomic_percent": {"Al": 22.51, "B": 5.17, "O": 63.1, "P": 6.27, "Si": 2.95}, "how_its_cells_were_made": "The learned potential PET-MAD-S 1.6 cooled 6 melts of about 100 atoms (starting temperature 3400 to 3900 K) at 94 to 110 K/ps, with its pressure corrected to DFT's, to 45% of their starting temperature, and then to 300 K in a few ps. VASP, in r²SCAN+rVV10 without spin, then relaxed each glass's atoms and volume at 0 K. Springs kept the hot anions from pairing. So fast a quench leaves more disorder than a real glass has, and the composition may really crystallise or unmix.", "cells": 6, "density": {"method": "The volume that VASP's r²SCAN+rVV10 gave after the learned potential's quench.", "known_error": "It was 4% from the measured density (root mean square) in 45 oxide glasses and dense films.", "g_per_cm3": 2.87}, "thermal_conductivity": {"method": "Calculated by the harmonic theory of Allen and Feldman, in r²SCAN+rVV10 without spin, by our plane-wave PAW DFT code. That relaxed each cell's atoms again at its volume, to 0.003 eV/Å, and found its force constants by perturbation theory, at 500 eV and Γ. They were interpolated to 4×4×4 wavevectors, with the long-ranged forces of the Born charges. A mode's diffusivity sums its couplings to the others by the heat flux, and we gave that sum's delta function a Gaussian's standard deviation of 1.6 meV, which is four spacings of the lower half of the modes. The modes have Bose–Einstein statistics, and the structure is frozen at every temperature. Anharmonicity, the long free paths of sound waves, any electrons' heat and a film's interfaces are left out.", "known_error": "It usually reads low, and it failed its check on films. For about 55 bulk oxide glasses at room temperature, it gave a median 0.8 of the measured value, and 0.65 to 1.1 for eight in ten. About a quarter of those were measured as diffusivities, which we multiplied by our own heat capacities. For 19 oxide and nitride films the median was 0.8 too, but that range was 0.5 to 1.6, and it predicted the changes between one laboratory's films no better than assuming none. In–Zn and In–Ga–Zn oxides read 0.45 to 0.75, and no oxide of Hf or Zr could be checked. Other temperatures are nearly unchecked, and the cold values can be much lower still, as Si₃N₄'s was at 100 K.", "numerical_tests": "In tests on three to fourteen oxide cells each, other k-points, a higher cutoff or HSE06 moved the value at 300 K by under 2%. Twice the atoms moved Al₂O₃'s by 2%, and SiO₂'s by −1 ± 8%. VASP's force constants, with our own sum, agreed within 3% in two cells.", "cautions": ["Some of these results are doubtful; see the notes after them."], "at_300_k_w_per_m_k": 1.08, "its_standard_error_over_the_cells": 0.04, "by_cell_at_300_k_w_per_m_k": {"1": 1.24, "2": 1.02, "3": 1.03, "4": 1.05, "5": 0.979, "6": 1.15}, "thermal_diffusivity_at_300_k_mm2_per_s": 0.485, "by_temperature_w_per_m_k": {"100 K": 0.462, "150 K": 0.691, "200 K": 0.861, "250 K": 0.985, "300 K": 1.08, "400 K": 1.2, "500 K": 1.27, "600 K": 1.31}, "notes_on_the_results": {"cautions": ["In cell 5, some interpolated modes away from Γ are imaginary, and are left out.", "In cell 1, halving or doubling the Gaussian changes the value at 100 K by 11%."]}}, "minimum_thermal_conductivity": {"method": "Cahill and Pohl's formula, for comparison, with the speeds of sound from Voigt's averages of VASP's r²SCAN+rVV10 elastic constants. For those a learned potential proposed how the ions follow a strain.", "known_error": "For about 75 oxides and nitrides, the value at 300 K was a median 1.0 times the measured one, and 0.7 to 1.6 for eight in ten. Such cells' Young's moduli average about a fifth under the measured ones, so the speeds are probably a tenth low.", "longitudinal_and_transverse_speeds_km_per_s": [7.14, 4.05], "at_300_k_w_per_m_k": 1.3, "at_high_temperature_w_per_m_k": 1.7}, "thermodynamics": {"method": "Our harmonic sums over the same r²SCAN+rVV10 modes of our DFT code, at constant volume.", "known_error": "They weren't checked against measurements. They leave out anharmonicity, expansion, the glass transition and the configurational entropy.", "heat_capacity_j_per_g_k": {"100 K": 0.239, "150 K": 0.404, "200 K": 0.55, "250 K": 0.672, "300 K": 0.772, "400 K": 0.919, "500 K": 1.02, "600 K": 1.08}, "vibrational_entropy_at_300_k_j_per_k_and_mole_of_atoms": 13.0, "zero_point_energy_mev_per_atom": 102.0}, "vibrations": {"method": "Our sums over the same harmonic r²SCAN+rVV10 modes and Allen–Feldman diffusivities of our DFT code, with the cells pooled. A participation ratio is 1 where all atoms share a mode's energy equally.", "known_error": "They weren't checked against measurements. In four cells of various glasses, VASP's wavenumbers agreed within about 5 cm⁻¹ (root mean square). So small a cell describes the lowest band poorly, and overstates a localised mode's participation ratio.", "columns": ["per cent of the modes", "their mean diffusivity in mm²/s", "per cent of the conductivity at 300 K", "their mean participation ratio at Γ", "per cent of the infrared intensity at Γ, by the Born charges of every cell"], "by_wavenumber_per_cm": {"0 to 100": [3.3, 1.042, 11.7, 0.37, 0.3], "100 to 200": [11.1, 0.678, 24.6, 0.46, 1.3], "200 to 300": [12.8, 0.565, 21.9, 0.47, 2.8], "300 to 400": [12.7, 0.481, 16.6, 0.45, 6.3], "400 to 500": [11.6, 0.389, 10.7, 0.45, 9.6], "500 to 600": [9.7, 0.326, 6.3, 0.4, 9.8], "600 to 700": [10.0, 0.268, 4.3, 0.36, 11.2], "700 to 800": [7.8, 0.215, 2.2, 0.26, 11.0], "800 to 900": [4.4, 0.151, 0.7, 0.12, 7.9], "900 to 1000": [3.7, 0.105, 0.3, 0.09, 6.7], "1000 to 1100": [4.8, 0.104, 0.3, 0.09, 9.0], "1100 to 1200": [4.4, 0.189, 0.3, 0.11, 12.0], "1200 to 1300": [2.0, 0.163, 0.1, 0.07, 5.3], "1300 to 1400": [0.4, 0.08, 0.0, 0.03, 1.4], "1400 to 1500": [0.6, 0.071, 0.0, 0.03, 2.3], "1500 to 1600": [0.6, 0.083, 0.0, 0.03, 3.0]}}, "dielectric_response": {"method": "Perturbation theory in r²SCAN+rVV10 by our DFT code, on a shifted 2×2×2 mesh, with the ions' part from the harmonic modes at Γ. One soft mode can dominate that part in a cell, so these are medians over every cell.", "known_error": "These weren't themselves checked against measurements. In 356 oxide cells both constants were a median 2% above those of a method in VASP, whose static constant erred by about 25% against measured oxides. That one was 1.6 to 1.8 times too high for five of nine films with much La or Zr, and only 0.4 to 0.6 of the four highest measured constants, those of Nb₂O₅, SrTa₂O₆, LaLuO₃ and a bismuth borate.", "electronic_dielectric_constant": 2.54, "static_dielectric_constant": 6.75, "mean_born_charges_e": {"Al": 2.81, "B": 2.19, "O": -1.68, "P": 3.53, "Si": 3.13}}, "run_times": ["r²SCAN+rVV10 relaxation, perturbation theory with a field and Allen–Feldman sums in our DFT code, 6 runs (100 to 101 atoms): 313 to 412 s each on 16 vCPUs (AMD EPYC, Intel Xeon)."]}